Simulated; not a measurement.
{"film": "amorphous In–Ga–Zn oxide (In:Ga:Zn = 2:1:2)", "defect": "none", "method": "Plane-wave PAW DFT in VASP 6.6.1, with the potentials In_d, Ga_d_GW, Zn, O and H, at 450 eV, in a periodic amorphous cell of about 72 metal atoms, made self-consistent at the one k-point (¼, ¼, ¼). Each run begins with a rough one in PBEsol, which in a charged cell gives a BRMIX warning, as it starts from neutral atoms. Every run is a single point at a structure that r²SCAN relaxed in our DFT code, in a cell that a learned potential had quenched. The O K edge is the absorption of X-rays by one O's 1s electron, in the dipole approximation, as the mean of three polarisations. The cell is made self-consistent, without spin, with a whole 1s electron or half of one taken from that O and from the cell, in the meta-GGA r²SCAN or LAK. With that density held, the empty levels are found at four special k-points. A line's energy is its level, plus the cost in total energy of the whole hole in the same functional, plus one constant for each method, which puts crystalline ZnO's highest peak at 537.6 eV, the median of seven published spectra, which span 1.1 eV. Lines are Gaussians, 1 eV wide at half height, and there are no vibrations or excitations of a second electron. Everything is for 528 to 548 eV. The edge is where the cross-section first reaches 0.25 Mb, the mean energy is weighted by it, and a peak is a maximum that stands out by 3% of the highest. An initial-state shift is the depth of r²SCAN's 1s level with no hole, less the mean in the perfect cell. The O were drawn at random. In, Ga and Zn count as bonded to O within 2.65, 2.35 and 2.5 Å, and to H within 2.45, 2.2 and 2.25, and H to O within 1.3.", "film's_making": "The film is modelled by 7 cubic, periodic and stoichiometric cells of 161 atoms, with no surface and no hydrogen of their own. A learned potential cooled each from a melt, at 10 K/ps from 1,900 to 700 K, at no pressure. 1 more of this film's cells was dropped for beginning to crystallise. r²SCAN relaxed the cells to zero pressure, though a cube keeps a shear stress of about 1 GPa, and aged them: it put a vacancy (neutral, and +2) or a proton at each O, or a hydride beside each metal atom, relaxed, undid that and relaxed again, and kept any form that was over 0.04 eV lower with no O–O or metal–metal bond. A wider search can still find lower ones. A sputtered or ALD film isn't made so, and its structure may differ.", "known_errors": "At three sites in r²SCAN with a whole hole, a 3×3×3 mesh in place of the four k-points changed the cross-section by 1% on average, and moved the edge and peaks by at most 0.1 eV, though a faint peak can come or go. No larger cell was tried, and no second code has repeated a spectrum.", "lab_check": "Six measured peaks of crystalline β-Ga₂O₃, In₂O₃ and Mg(OH)₂ were compared with our nearest ones. On the scale that we had fixed beforehand, from the highest peaks of ZnO and MgO, r²SCAN's with a whole hole were 1.0 eV off on average, or 30% of the peaks' spacing, which misses our bar of 15%. That matched different peaks of MgO, so after seeing the spectra we set the scale here on ZnO alone. On it the miss is 0.5 eV (15%) with a whole hole in either functional, which is no fresh test. Half a hole does as well on the oxides, but gives no separate first peak in the hydroxide. The heights weren't checked, and we found no measured spectrum of a film like these or of a defect.", "series": "O K edges: perfect cells of amorphous In–Ga–Zn oxide (In:Ga:Zn = 2:1:2)", "cell": {"name": "cell 1", "atoms": "In28 Ga14 Zn28 O91", "side_Å": 12.74, "film's_density_g/cm³": 6.03}, "atoms": [{"O": "atom 108", "neighbours_(and_how_many_O_each_metal_has)": "Ga at 1.82 Å (4 O), Ga at 1.92 Å (5 O), Zn at 1.92 Å (4 O)", "initial-state_shift_in_r²SCAN_eV": 0.24, "cross-section_in_Mb_at_every_0.5_eV_from_528_eV": {"r²SCAN, whole hole": "0.00 0.00 0.00 0.00 0.00 0.00 0.01 0.05 0.13 0.23 0.36 0.57 0.81 0.96 0.96 1.01 1.13 1.08 0.95 0.89 0.83 0.85 0.86 0.75 0.67 0.56 0.44 0.38 0.35 0.34 0.34 0.31 0.29 0.29 0.29 0.30 0.30 0.29 0.28 0.30 0.31"}, "peaks_in_eV_(and_Mb)": {"r²SCAN, whole hole": "536.1 (1.14), 538.8 (0.87)", "r²SCAN, half a hole": "536.6 (1.16), 538.5 (1.16)", "LAK, whole hole": "536.0 (1.11), 538.8 (0.83)"}, "edge_eV": {"r²SCAN, whole hole": 532.57, "r²SCAN, half a hole": 532.69, "LAK, whole hole": 532.54}, "mean_energy_eV": {"r²SCAN, whole hole": 538.54, "r²SCAN, half a hole": 538.98, "LAK, whole hole": 538.49}}, {"O": "atom 79", "neighbours_(and_how_many_O_each_metal_has)": "Ga at 1.92 Å (5 O), Ga at 2.05 Å (5 O), In at 2.40 Å (7 O), In at 2.44 Å (6 O)", "initial-state_shift_in_r²SCAN_eV": -0.25, "cross-section_in_Mb_at_every_0.5_eV_from_528_eV": {"r²SCAN, whole hole": "0.00 0.00 0.00 0.00 0.00 0.02 0.05 0.13 0.27 0.54 0.90 1.13 1.13 0.98 0.77 0.56 0.52 0.60 0.69 0.75 0.88 0.92 0.80 0.68 0.64 0.61 0.57 0.51 0.42 0.32 0.28 0.28 0.29 0.27 0.26 0.28 0.31 0.36 0.39 0.40 0.38"}, "peaks_in_eV_(and_Mb)": {"r²SCAN, whole hole": "533.7 (1.16), 538.3 (0.93)", "r²SCAN, half a hole": "534.3 (1.05), 538.2 (1.06)", "LAK, whole hole": "533.8 (1.13), 538.4 (0.88)"}, "edge_eV": {"r²SCAN, whole hole": 531.96, "r²SCAN, half a hole": 531.78, "LAK, whole hole": 531.92}, "mean_energy_eV": {"r²SCAN, whole hole": 538.36, "r²SCAN, half a hole": 538.58, "LAK, whole hole": 538.37}}, {"O": "atom 129", "neighbours_(and_how_many_O_each_metal_has)": "Ga at 1.81 Å (4 O), Ga at 1.85 Å (4 O), Zn at 1.95 Å (4 O)", "initial-state_shift_in_r²SCAN_eV": 0.07, "cross-section_in_Mb_at_every_0.5_eV_from_528_eV": {"r²SCAN, whole hole": "0.00 0.00 0.00 0.00 0.00 0.00 0.01 0.04 0.09 0.17 0.31 0.55 0.87 1.04 1.00 0.94 0.91 0.98 0.99 0.96 0.90 0.78 0.70 0.63 0.62 0.54 0.45 0.38 0.37 0.42 0.48 0.48 0.47 0.44 0.40 0.35 0.32 0.33 0.35 0.32 0.30"}, "peaks_in_eV_(and_Mb)": {"r²SCAN, whole hole": "534.6 (1.04), 536.7 (1.00), 543.3 (0.48)", "r²SCAN, half a hole": "537.5 (1.20), 543.2 (0.64)", "LAK, whole hole": "534.4 (1.03), 536.7 (0.97), 543.7 (0.47)"}, "edge_eV": {"r²SCAN, whole hole": 532.82, "r²SCAN, half a hole": 532.94, "LAK, whole hole": 532.76}, "mean_energy_eV": {"r²SCAN, whole hole": 538.91, "r²SCAN, half a hole": 539.37, "LAK, whole hole": 538.86}}, {"O": "atom 155", "neighbours_(and_how_many_O_each_metal_has)": "Zn at 1.96 Å (4 O), Zn at 2.06 Å (5 O), In at 2.11 Å (4 O), In at 2.17 Å (6 O)", "initial-state_shift_in_r²SCAN_eV": 0.4, "cross-section_in_Mb_at_every_0.5_eV_from_528_eV": {"r²SCAN, whole hole": "0.00 0.00 0.00 0.00 0.00 0.01 0.03 0.09 0.20 0.38 0.54 0.69 0.91 1.14 1.23 1.20 1.02 0.85 0.83 0.82 0.77 0.67 0.53 0.51 0.54 0.52 0.47 0.43 0.39 0.30 0.27 0.26 0.24 0.23 0.24 0.25 0.25 0.26 0.28 0.30 0.32"}, "peaks_in_eV_(and_Mb)": {"r²SCAN, whole hole": "535.1 (1.23), 540.1 (0.55)", "r²SCAN, half a hole": "535.4 (1.32), 536.9 (1.15), 539.8 (0.77)", "LAK, whole hole": "535.0 (1.26)"}, "edge_eV": {"r²SCAN, whole hole": 532.15, "r²SCAN, half a hole": 531.95, "LAK, whole hole": 532.13}, "mean_energy_eV": {"r²SCAN, whole hole": 538.09, "r²SCAN, half a hole": 538.35, "LAK, whole hole": 538.04}}, {"O": "atom 133", "neighbours_(and_how_many_O_each_metal_has)": "Ga at 1.82 Å (4 O), Zn at 1.99 Å (4 O), In at 2.06 Å (5 O)", "initial-state_shift_in_r²SCAN_eV": -0.24, "cross-section_in_Mb_at_every_0.5_eV_from_528_eV": {"r²SCAN, whole hole": "0.00 0.00 0.00 0.00 0.00 0.01 0.04 0.11 0.26 0.44 0.55 0.64 0.79 0.86 1.00 1.06 0.92 0.90 0.99 0.95 0.83 0.74 0.64 0.53 0.47 0.45 0.47 0.45 0.36 0.27 0.25 0.26 0.26 0.26 0.26 0.25 0.26 0.29 0.31 0.34 0.39"}, "peaks_in_eV_(and_Mb)": {"r²SCAN, whole hole": "535.3 (1.07), 537.1 (0.99)", "r²SCAN, half a hole": "535.2 (1.02), 537.7 (1.28), 541.0 (0.64)", "LAK, whole hole": "535.3 (1.07), 537.0 (0.94)"}, "edge_eV": {"r²SCAN, whole hole": 531.97, "r²SCAN, half a hole": 531.87, "LAK, whole hole": 531.91}, "mean_energy_eV": {"r²SCAN, whole hole": 538.26, "r²SCAN, half a hole": 538.6, "LAK, whole hole": 538.21}}, {"O": "atom 127", "neighbours_(and_how_many_O_each_metal_has)": "Zn at 2.05 Å (4 O), In at 2.16 Å (5 O), In at 2.32 Å (5 O), In at 2.32 Å (5 O)", "initial-state_shift_in_r²SCAN_eV": -0.15, "cross-section_in_Mb_at_every_0.5_eV_from_528_eV": {"r²SCAN, whole hole": "0.00 0.00 0.00 0.00 0.01 0.07 0.25 0.59 0.92 1.08 1.06 0.90 0.62 0.50 0.50 0.54 0.51 0.49 0.52 0.55 0.60 0.60 0.55 0.53 0.56 0.59 0.56 0.47 0.43 0.42 0.38 0.35 0.36 0.37 0.40 0.44 0.43 0.43 0.42 0.38 0.36"}, "peaks_in_eV_(and_Mb)": {"r²SCAN, whole hole": "532.7 (1.09), 535.6 (0.54), 538.3 (0.61), 540.5 (0.59), 545.6 (0.44)", "r²SCAN, half a hole": "532.7 (1.33), 535.5 (0.69), 540.2 (0.71), 546.3 (0.50)", "LAK, whole hole": "532.5 (1.07), 535.6 (0.53), 538.3 (0.57), 540.5 (0.57), 545.5 (0.44)"}, "edge_eV": {"r²SCAN, whole hole": 530.99, "r²SCAN, half a hole": 530.82, "LAK, whole hole": 530.9}, "mean_energy_eV": {"r²SCAN, whole hole": 538.29, "r²SCAN, half a hole": 538.28, "LAK, whole hole": 538.25}}, {"O": "atom 115", "neighbours_(and_how_many_O_each_metal_has)": "Ga at 1.91 Å (5 O), Zn at 1.94 Å (4 O), In at 2.07 Å (6 O)", "initial-state_shift_in_r²SCAN_eV": -0.15, "cross-section_in_Mb_at_every_0.5_eV_from_528_eV": {"r²SCAN, whole hole": "0.00 0.00 0.00 0.00 0.01 0.03 0.09 0.18 0.33 0.57 0.86 1.04 1.06 0.92 0.76 0.70 0.59 0.55 0.61 0.64 0.62 0.57 0.53 0.52 0.53 0.49 0.48 0.48 0.44 0.45 0.51 0.55 0.53 0.50 0.46 0.44 0.44 0.42 0.39 0.36 0.34"}, "peaks_in_eV_(and_Mb)": {"r²SCAN, whole hole": "533.8 (1.07), 537.5 (0.64), 543.5 (0.55)", "r²SCAN, half a hole": "534.1 (1.09), 537.7 (0.79), 543.3 (0.66)", "LAK, whole hole": "533.7 (1.07), 537.3 (0.63), 543.5 (0.56)"}, "edge_eV": {"r²SCAN, whole hole": 531.76, "r²SCAN, half a hole": 531.66, "LAK, whole hole": 531.71}, "mean_energy_eV": {"r²SCAN, whole hole": 538.78, "r²SCAN, half a hole": 538.95, "LAK, whole hole": 538.72}}, {"O": "atom 143", "neighbours_(and_how_many_O_each_metal_has)": "Ga at 1.86 Å (5 O), Ga at 1.91 Å (5 O), In at 2.15 Å (5 O)", "initial-state_shift_in_r²SCAN_eV": -0.39, "cross-section_in_Mb_at_every_0.5_eV_from_528_eV": {"r²SCAN, whole hole": "0.00 0.00 0.00 0.00 0.00 0.01 0.05 0.11 0.20 0.33 0.47 0.63 0.89 1.09 1.04 0.86 0.68 0.57 0.54 0.65 0.84 0.81 0.66 0.59 0.58 0.60 0.65 0.75 0.74 0.62 0.51 0.44 0.39 0.36 0.36 0.34 0.32 0.29 0.29 0.34 0.38"}, "peaks_in_eV_(and_Mb)": {"r²SCAN, whole hole": "534.6 (1.10), 538.2 (0.86), 541.7 (0.76)", "r²SCAN, half a hole": "534.8 (1.15), 538.1 (0.98), 541.9 (0.92)", "LAK, whole hole": "534.6 (1.07), 538.1 (0.82), 541.8 (0.73)"}, "edge_eV": {"r²SCAN, whole hole": 532.21, "r²SCAN, half a hole": 532.04, "LAK, whole hole": 532.21}, "mean_energy_eV": {"r²SCAN, whole hole": 538.93, "r²SCAN, half a hole": 539.24, "LAK, whole hole": 538.95}}], "mean_spectrum_of_those_atoms": {"cross-section_in_Mb_at_every_0.5_eV_from_528_eV": {"r²SCAN, whole hole": "0.00 0.00 0.00 0.00 0.00 0.02 0.07 0.16 0.30 0.47 0.63 0.77 0.88 0.94 0.91 0.86 0.79 0.75 0.77 0.78 0.78 0.74 0.66 0.59 0.57 0.55 0.51 0.48 0.44 0.39 0.38 0.37 0.35 0.34 0.33 0.33 0.33 0.33 0.34 0.34 0.35", "r²SCAN, half a hole": "0.00 0.00 0.00 0.00 0.02 0.05 0.10 0.19 0.33 0.48 0.60 0.70 0.80 0.89 0.94 0.92 0.86 0.87 0.91 0.98 1.00 0.93 0.83 0.78 0.75 0.70 0.66 0.61 0.55 0.52 0.49 0.47 0.43 0.41 0.40 0.38 0.38 0.38 0.39 0.39 0.39", "LAK, whole hole": "0.00 0.00 0.00 0.00 0.00 0.02 0.08 0.18 0.32 0.47 0.63 0.76 0.88 0.93 0.90 0.84 0.75 0.72 0.74 0.74 0.74 0.70 0.63 0.57 0.55 0.53 0.49 0.46 0.43 0.39 0.37 0.37 0.35 0.34 0.33 0.33 0.32 0.33 0.33 0.33 0.34"}, "peaks_in_eV_(and_Mb)": {"r²SCAN, whole hole": "534.5 (0.94), 537.8 (0.78)", "r²SCAN, half a hole": "535.1 (0.94), 537.8 (1.00)", "LAK, whole hole": "534.4 (0.93)"}, "edge_eV": {"r²SCAN, whole hole": 531.84, "r²SCAN, half a hole": 531.74, "LAK, whole hole": 531.77}, "mean_energy_eV": {"r²SCAN, whole hole": 538.52, "r²SCAN, half a hole": 538.8, "LAK, whole hole": 538.49}}, "run_times": ["r²SCAN ground state, with core levels and field gradients, in VASP (161 atoms): 555 s on 16 vCPUs (Intel Xeon).", "r²SCAN single point with a core hole, and its absorption at that density, in VASP, 8 runs (161 atoms): 1,289 to 2,449 s each on 16 vCPUs (AMD EPYC, Intel Xeon).", "r²SCAN single point with half a core hole, and its absorption at that density, in VASP, 8 runs (161 atoms): 1,733 to 2,161 s each on 16 vCPUs (AMD EPYC, Intel Xeon).", "LAK single point with a core hole, and its absorption at that density, in VASP, 8 runs (161 atoms): 1,725 to 2,702 s each on 16 vCPUs (AMD EPYC, Intel Xeon).", "LAK ground state, with core levels and field gradients, in VASP (161 atoms): 770 s on 16 vCPUs (AMD EPYC)."]}